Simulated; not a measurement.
{"formula": "Ti3Ni12Sb", "space_group": "P4/mmm", "property": "optical response and colour of a metal", "method": {"name": "r²SCAN", "program": "dft", "known_error": "In our tests on 21 metals, its reflectance near 633 nm missed the measured one by 4 percentage points in the median, but by 19 to 28 in copper, TiN and AuAl₂, and in an earlier test by 38 in VN."}, "notes": ["The spectrum is that of independent particles, without local fields or spin–orbit coupling. The free electrons' damping isn't calculated, but taken as 0.1 eV. The transitions between bands are smeared by 0.1 eV, and their lifetimes, which would smooth peaks and dips, are left out.", "A reflectance is a flat surface's at normal incidence, and the colour is that of its mirror reflection in daylight. They and ε are means over polarisations. The film is free-standing and has that mean ε, and the sunlight is AM1.5G. The sphere is far smaller than the wavelength, and a value for a range is a mean over photon energy.", "The lowest plasmon is taken as the first energy at which ε₁ rises through zero with an ε₂ under 2, or under 5 if that zero is sharp. The strongest peak of energy loss can lie far higher. Over 8 eV ε₁ often grazes zero, so the plasmon can be many eV wide, and another zero could have counted. Its energy hasn't been tested against measurement."], "values": {"unscreened_plasma_energy_of_free_electrons_eV": 1.78, "least_unscreened_plasma_energy_over_polarisations_eV": 0.89, "polarisation_of_plasmon_and_onset": "across c", "lowest_plasmon_eV": 15.04, "interband_onset_eV": null, "reflectance_percent": {"450 nm": 65, "550 nm": 63, "633 nm": 66, "650 nm": 66}, "permittivity_at_633_nm": {"ε1": -4.1, "ε2": 41}, "interband_ε2": {"0.5 eV": 22, "0.75 eV": 55, "1 eV": 38, "1.25 eV": 47, "1.5 eV": 55, "2 eV": 37, "3 eV": 19, "5 eV": 7.6}, "plasmonic_quality_−ε1/ε2_at_633_nm": 0.1, "colour_CIELAB": {"L*": 83, "a*": 2, "b*": -1, "C*": 2}, "sunlight_absorbed_by_an_opaque_piece_percent": 37, "daylight_through_a_10_nm_film_percent": 12, "width_of_hyperbolic_range_eV": 0.0, "absorption_of_a_small_sphere_in_water_um2_per_um3": {"400 to 700 nm": 9.1, "700 to 1350 nm": 2.3}, "mean_interband_ε2_from_800_to_2500_nm": 45}, "structure": {"cell": {"a": 3.604, "c": 14.398}, "sites": [["Ti", "1a", 0, 0, 0], ["Ti", "2g", 0, 0, 0.2456], ["Ni", "1c", 0.5, 0.5, 0], ["Ni", "1d", 0.5, 0.5, 0.5], ["Ni", "2h", 0.5, 0.5, 0.2458], ["Ni", "4i", 0, 0.5, 0.1225], ["Ni", "4i", 0, 0.5, 0.3673], ["Sb", "1b", 0, 0, 0.5]], "relaxed_in": "r²SCAN", "starting_structure": "a calculated one from the Alexandria database"}, "ground_state": {"method": "r²SCAN", "program": "dft", "energy_above_hull_meV_per_atom": 20, "magnetic_order": "none"}, "notes_on_the_results": {"notes": ["The free electrons' plasma energy is 1.78 eV (2.1 across c and 0.9 along c). The plasmon is given for light polarised across c, where the crystal conducts best. That polarisation's ε₁ first rises through zero at 0.24 eV, but with an ε₂ of 45 that is too damped to count as a plasmon. The lowest zero that is sharp, or has little loss, is the plasmon at 15.04 eV.", "Up to 8 eV, the mean ε₂ of the transitions between bands has local peaks of 54 at 0.8 eV and 60 at 1.4 eV. For light polarised across c, the ε₂ of the transitions between bands is already over 1 at 0.3 eV, the lowest energy that is looked at, so no onset is given. A clear window, in which it stays under 1 just above the plasmon, is looked for only where the plasmon lies under 5 eV.", "At 633 nm, depending on the polarisation, it reflects 67% across c and 64% along c, a contrast of 2 points by the unrounded values.", "The absorption of a small sphere of it in water has no strong, clear peak between 0.5 and 5 eV, but rises to 70 μm² per μm³ by 5 eV. The sphere's plasmon needs ε₁ near −3.5 and a small ε₂.", "From 1.69 eV to 1.89 eV, ε₁ is negative for one polarisation and positive for another. But to count as hyperbolic it has to be larger in size than ε₂ in both, and no such range is 0.05 eV wide. Within that stretch it comes nearest at 1.86 eV, where ε is 4.2 + 50i across c and −2.7 + 41i along c."]}, "run_times": {"this_property": ["r²SCAN single point with independent-particle optics (16 atoms, 288 k-points, 271 bands, k·p interpolation between the k-points): 4.8 min on 4 vCPUs (Intel Xeon)."]}}